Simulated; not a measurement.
{"formula": "SrAgAl2", "space_group": "Cmcm", "property": "plasma frequency and Fermi velocity", "method": {"name": "r²SCAN", "program": "The DFT code and BoltzTraP2 26.3.1", "known_error": "In our tests on 28 metals, its plasma frequencies missed the measured ones by 13% in the median and were mostly too high, most of all in the magnets Fe and FeSn, at 1.7 and 2.6 times the measured."}, "notes": ["BoltzTraP2 interpolated the bands from 1304 irreducible k-points. The sums over the Fermi surface are at 300 K, without spin–orbit coupling. The plasma frequency is Drude's, unscreened. All electrons are taken to have one mean free path λ, which isn't calculated. Correlations that make electrons heavier are left out."], "values": {"plasma_frequency_eV": 4.5, "rms_fermi_velocity_1e5_m_per_s": 6.94, "resistivity_times_mean_free_path_1e-16_ohm_m2": 18.0, "lowest_plasma_frequency_eV": 3.9, "highest_plasma_frequency_eV": 4.81, "resistivity_times_mean_free_path_along_best_axis_1e-16_ohm_m2": 16.7, "resistivity_times_mean_free_path_along_worst_axis_1e-16_ohm_m2": 21.2}, "structure": {"cell": {"a": 4.332, "b": 11.698, "c": 7.474}, "sites": [["Sr", "4c", 0, 0.0505, 0.25], ["Ag", "4c", 0, 0.7742, 0.25], ["Al", "8f", 0, 0.328, 0.0627]], "relaxed_in": "r²SCAN", "starting_structure": "a calculated one from the Alexandria database"}, "ground_state": {"method": "r²SCAN", "program": "dft", "energy_above_hull_meV_per_atom": 35, "magnetic_order": "none"}, "notes_on_the_results": {"notes": ["The plasma frequency is 4.81 eV along c, 4.75 along a and 3.90 along b, with a root mean square of 4.50. On their own k-mesh, these sums have 0.38 states per eV and atom at the Fermi level.", "The resistivity times λ is 16.7 × 10⁻¹⁶ Ω m² along c, 16.7 along a and 21.2 along b, with a harmonic mean of 18.0."]}, "run_times": {"this_property": ["r²SCAN single point with band energies (8 atoms, 240 k-points, bands at 83 k-points): 16 s on 4 vCPUs (AMD EPYC).", "r²SCAN single point with band energies, 6 runs (8 atoms, 240 k-points): from 8 s (bands at 320 k-points) to 17 s (bands at 1,304 k-points) on 16 vCPUs (AMD EPYC), summing to 67 s.", "BoltzTraP2, band interpolation and Boltzmann transport, 4 runs (8 atoms, 5 bands): from 6 s (83 irreducible k-points) to 14 s (1,304 irreducible k-points) on 4 vCPUs (AMD EPYC), summing to 35 s.", "Together these used 21 vCPU-minutes."]}}